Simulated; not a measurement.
{"property": "binding of a point defect to a dislocation", "host": "Si", "host_structure": "diamond-cubic", "dislocation": "Frank partial of vacancy type", "burgers_vector": "1/3⟨111⟩, 3.14 Å long", "line": "⟨110⟩", "fault_plane": "{111}", "form": "5/7 ring, with every atom fourfold (rings as seen along the line), which in r²SCAN lies 0.07 eV/Å above the lowest form found", "defect": "interstitial Cl", "series": ["Interstitials at the Frank partial of vacancy type in Si, by defect", "Interstitial Cl at the dislocations of Si, by dislocation", "Interstitial Cl at the Frank partial of vacancy type in diamond-cubic elements, by host"], "definition": "The defect's energy in the perfect crystal less that at its best place found at the core, each over the same cell without it, so that a positive value means attraction. The defect is defined by the atoms added and removed, and may take any shape. The main value has the Fermi level at the middle of each method's own gap, and on each side the charge that HSE06 makes stable there, among those found. The cores' own bands keep their filling.", "cell": "A periodic cell of 616 atoms, 15.4 Å long along the line, has two straight dislocations of opposite sign, joined by a ribbon of intrinsic stacking fault. Each lies 16 Å from the nearest other, and the cell was strained to cancel its mean stress, except along the line. One dislocation takes the defect.", "method": "Plane-wave PAW DFT in our DFT code, at 0 K, with no vibrations or spin–orbit coupling. Every run has a cutoff of 330 eV (the middle of its fade, and below the program's default for many elements) and Gaussian smearing of 0.01 eV. r²SCAN relaxed the structures, at its own lattice. The values in HSE06 and a dielectric-dependent r²SCAN hybrid (8.5% exact exchange, which is 1/ε∞ in r²SCAN) are single points on those. Each supercell's energy follows our DFT code's search for lower electronic states, magnetic ones included. The reference is a perfect supercell of 576 atoms with the same length along the line. Forces are under 0.02 eV/Å, at the k-point (¼, ¼, ¼). Charged cells have Kumagai and Oba's correction, with r²SCAN's static permittivity (a mean of 11.7), and the two cells are aligned by the potential at the atoms farthest from the cores. A charge counts only where our own test finds its carriers bound to the defect, and not spread through the cell or along a core. A carrier that only a hybrid's own relaxation would trap is missed.", "search": "At the core the learned potential PET-MAD made 96 relaxations, from unlike hollows and other places and from random leaps. At each charge of the main search another learned potential relaxed 76 starts. DFT relaxed 8 structures: the lowest of those, and at other charges its own lowest. The perfect crystal was searched likewise, with 7 in DFT.", "known_errors": "This kind of calculation missed its small check against measurements. In Si, r²SCAN binds neutral O 44% and neutral B 90% more strongly than measured, and neutral Au 53% more weakly, though measurements average over sites. A weaker check of sites, mostly against images of nitride alloys, passed with 9 of 10: in eight cases in GaN, AlN and diamond (four from one experiment) r²SCAN puts the solute on the observed side of the core, as its size alone would, and in GaN it picks the dislocation that gathers more Al, but not the one that gathers more Mg. Binding energies in other hosts, and the charge levels, are unchecked. In 15 repeats, a cell with 1.8 times the atoms changed r²SCAN's binding by 0.025 eV (3%) on average, and by up to 0.08 eV (20%) for a charged dopant in GaAs. In 5, a longer line changed it by 0.016 eV (1%) on average. In 29 random cases, two searches from different seeds, one twice as wide and neither with exchanges of atoms, gave main values within 0.05 eV in 25. For a vacancy and an interstitial in SiC they differed by 0.6 and 0.7 eV (19 and 66%). In 6 cases the energy at some charge differed by over 0.1 eV, so the other charges and the levels are less sure. On 67 bindings in 14 semiconductors, r²SCAN in VASP differed by 0.024 eV (2%) on average, and at most by 0.18 eV (43%), for Cu in InP. That leaves out five in which VASP ended in another spin state, and those in which it gave no value. In 58 tests of r²SCAN, PBEsol and RPBE on small cells, these settings gave forces within 0.5% of those at 600 eV with the default cores.", "charge": {"at_the_core": 1, "in_the_perfect_crystal": 1}, "binding_energy_eV": {"r²SCAN": 2.23, "HSE06": 2.21, "dielectric-dependent r²SCAN hybrid": 2.27}, "agreement": "All find attraction. They span 0.06 eV, or 3% of their mean size.", "by_charge": {"+1": {"r²SCAN at the core": "2 Si at 2.22 Å, 0.0 μB", "r²SCAN in the perfect crystal": "2 Si at 2.14 Å, 0.0 μB", "binding_eV": {"r²SCAN": 2.23, "HSE06": 2.21}}, "0": {"r²SCAN at the core": "1 Si at 2.10 Å, 1.0 μB", "r²SCAN in the perfect crystal": "2 Si at 2.16–2.17 Å, 1.0 μB", "binding_eV": {"r²SCAN": 2.51, "HSE06": 2.5}}, "−1": {"r²SCAN at the core": "1 Si at 2.10 Å, 0.0 μB", "r²SCAN in the perfect crystal": "leaves electrons in a band"}}, "charge_levels": {"about": "Transitions between the charges that count, in eV above the perfect crystal's valence edge, so with no shallow, hydrogen-like ones. HSE06 has only the charges that r²SCAN makes stable in or near its gap, at the core or in the crystal. The core's are given only within the window in which the clean core stays neutral, as judged by the clean array's bands and by opening a bond to trap two carriers.", "r²SCAN": {"crystal's_gap": 0.77, "in_the_perfect_crystal": {"+1/0": 0.74}, "window": [0.15, 0.54], "at_the_core": {"+1/0": 0.46}, "binding_eV_with_the_Fermi_level_at_the_window's_ends": [2.23, 2.31]}, "HSE06": {"crystal's_gap": 1.15, "in_the_perfect_crystal": {"+1/0": 1.1}, "window": [0.17, 0.92], "at_the_core": {"+1/−1": 0.79}, "binding_eV_with_the_Fermi_level_at_the_window's_ends": [2.21, 2.47]}}, "structures_in_r²SCAN": {"about": "Of the main states. Atoms are given in Å from the guest, with z along the line, and at the core y normal to {111}. The crystal's nearest neighbours are 2.36 Å apart. An interstitial's clean site is the six nearest atoms of the clean cell. A Löwdin charge depends on its basis, and suits only a comparison of the two places.", "clean_core": {"period_ang": 3.85, "in_7.70_ang_of_line": {"rings_of_3_4_5_or_7_atoms": {"5": 4, "7": 6}, "atoms_without_their_four_usual_neighbours": {}}, "shortest_and_longest_bonds_ang": {"Si–Si": [2.26, 2.56]}, "least_and_greatest_bond_angle_deg": [85, 134]}, "at_the_core": {"ang_from_the_core's_middle": 2.7, "side": "away from the extra half-plane (stretched)", "clean_site's_Voronoi_volume_percent_over_the_crystal's": 4.3, "electron's_potential_energy_at_the_clean_site_over_the_far_atoms'_eV": -0.21, "nearest_atoms": "2 Si at 2.22 Å", "host_atoms_that_moved_over_0.3_bonds": 2, "Lowdin_charge_e": -0.07, "moment_added_to_the_cell_muB": 0.0, "charge_correction_eV": 0.06, "atoms": ["Cl 0.00 0.00 0.00", "Si 0.54 -2.13 0.28", "Si 0.41 2.08 0.66", "Si -0.69 2.62 -1.35", "Si -0.59 -2.61 -1.79", "Si -3.13 -0.26 -0.71", "Si -2.58 -1.56 1.25", "Si -0.62 -2.51 2.25", "Si 0.34 1.31 -3.21", "Si 2.74 2.16 0.63", "Si 2.84 -2.21 0.45", "Si -2.94 2.05 -1.00", "Si -0.69 2.53 2.70", "Si 0.44 -1.32 -3.52", "Si -2.59 -1.55 -2.57", "Si 3.75 1.19 -1.33"]}, "in_the_perfect_crystal": {"nearest_atoms": "2 Si at 2.14 Å", "host_atoms_that_moved_over_0.3_bonds": 2, "Lowdin_charge_e": 0.0, "moment_added_to_the_cell_muB": 0.0, "charge_correction_eV": 0.06, "atoms": ["Cl 0.00 0.00 0.00", "Si -0.01 1.98 0.81", "Si 0.01 -1.98 0.81", "Si 1.18 -2.27 -1.24", "Si -1.18 2.27 -1.24", "Si 2.31 2.16 0.81", "Si -2.31 -2.16 0.81", "Si 0.00 -1.20 -3.04", "Si 0.00 1.20 -3.04", "Si -3.28 -1.18 -1.13", "Si 3.28 1.18 -1.13", "Si -1.17 2.07 2.81", "Si 1.17 -2.07 2.81", "Si 3.30 -1.21 -1.12", "Si -3.30 1.21 -1.12"]}}, "run_times": ["r²SCAN relaxation of the host alone in the dipole's cell, with a search for lower electronic states, in our DFT code (616 atoms): 462 s on 32 vCPUs (AMD EPYC).", "a search of a defect's sites and shapes, with the learned potential PET-MAD, 2 runs (576 to 616 atoms): 348 to 535 s each on 16 vCPUs (AMD EPYC, Intel Xeon).", "r²SCAN relaxation of the defect in the dipole's cell, with a search for lower electronic states, in our DFT code, 8 runs (617 atoms): 30 to 102 s each on one H100.", "relaxations with a learned potential, and not DFT, 10 runs (577 to 617 atoms): 8 to 33 s each on one shared H100.", "r²SCAN relaxation of the host after the guest has left, in the dipole's cell, with a search for lower electronic states, in our DFT code, 3 runs (616 atoms): 35 to 49 s each on one H100.", "HSE06 single point of the defect in the dipole's cell, with a search for lower electronic states, in our DFT code, 3 runs (617 atoms): 52 to 54 s each on one H100.", "HSE06 single point of the host alone in the dipole's cell, with a search for lower electronic states, in our DFT code (616 atoms): 51 s on one H200.", "r²SCAN relaxation of carriers that the clean core traps, in the dipole's cell, with a search for lower electronic states, in our DFT code, 2 runs (616 atoms): 401 to 707 s each on 32 vCPUs (AMD EPYC).", "dielectric-dependent r²SCAN hybrid single point of the defect in the dipole's cell, with a search for lower electronic states, in our DFT code (617 atoms): 68 s on one H100.", "dielectric-dependent r²SCAN hybrid single point of the host alone in the dipole's cell, with a search for lower electronic states, in our DFT code (616 atoms): 67 s on one H200.", "r²SCAN relaxation of the host alone in the perfect supercell, with a search for lower electronic states, in our DFT code (576 atoms): 321 s on 32 vCPUs (AMD EPYC).", "r²SCAN relaxation of the defect in the perfect supercell, with a search for lower electronic states, in our DFT code, 7 runs (577 atoms): 333 to 1,174 s each on 32 vCPUs (AMD EPYC).", "HSE06 single point of the defect in the perfect supercell, with a search for lower electronic states, in our DFT code, 2 runs (577 atoms): 44 to 52 s each on one H200.", "HSE06 single point of the host alone in the perfect supercell, with a search for lower electronic states, in our DFT code (576 atoms): 47 s on one H100.", "dielectric-dependent r²SCAN hybrid single point of the defect in the perfect supercell, with a search for lower electronic states, in our DFT code (577 atoms): 55 s on one H200.", "dielectric-dependent r²SCAN hybrid single point of the host alone in the perfect supercell, with a search for lower electronic states, in our DFT code (576 atoms): 56 s on one H200."]}